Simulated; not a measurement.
{"formula": "Li4SeS", "space_group": "I4_1/amd", "property": "band gap", "method": {"name": "HSE06, without phonons or spin–orbit coupling, but for the values that name the coupling", "program": "dft", "known_error": "In our tests on crystals other than halides to which it gave 4 to 6 eV, HSE06 missed 14 measured band gaps by 0.4 eV on average, nearly always too narrow, and 28 edges of absorption by as much, either way."}, "values": {"band_gap_eV": 4.02, "gap_type": "direct", "valence_top_at": "Γ", "conduction_bottom_at": "Γ", "least_direct_gap_eV": 4.02, "band_gap_with_spin_orbit_eV": 3.95}, "structure": {"origin_choice": 2, "cell": {"a": 5.843, "c": 11.658}, "sites": [["Li", "16f", 0.2601, 0, 0], ["Se", "4a", 0, 0.75, 0.125], ["S", "4b", 0, 0.25, 0.375]], "relaxed_in": "r²SCAN", "starting_structure": "a calculated one from the Alexandria database"}, "ground_state": {"method": "r²SCAN", "program": "dft", "energy_above_hull_meV_per_atom": 6, "band_gap_eV": 3.62, "magnetic_order": "none"}, "notes_on_the_results": {"notes": ["The gap with spin–orbit coupling is HSE06's, less the 0.07 eV that the coupling takes from the gap in r²SCAN on this structure."]}, "run_times": {"this_property": ["HSE06 single point with band energies (12 atoms, 32 k-points, bands at 2 k-points): 10 s on 16 vCPUs (Intel Xeon).", "r²SCAN+SOC single point with band energies (12 atoms, 75 k-points, with a search for the band edges over many further k-points): 10 s on 16 vCPUs (Intel Xeon).", "Together these used 5.3 vCPU-minutes.", "Of these, the runs added for a study of the band edges with spin–orbit coupling (methods run: r²SCAN+SOC) used 2.7 vCPU-minutes.", "A calculation may also rest on runs that weren't added for it."]}}